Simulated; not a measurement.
{"formula": "Ta2VRu", "space_group": "P4/mmm", "property": "orbital make-up of the electronic states", "method": {"name": "r²SCAN, with Löwdin's projections of the states", "program": "our DFT code", "known_error": "In our tests on 61 crystals, our DFT code and VASP agreed within 0.05 eV on a centre and 1 point on a share nine times in ten, but another choice of orbitals often changes a share by 10 to 60% of itself, and typically moves a centre by 0.1 eV, or by 0.3 for an early metal's d and 0.7 for a metal's p."}, "notes": ["Our DFT code projects the states on free atoms' orbitals, made orthogonal by Löwdin's method, and our own script averages over energy, so counts and shares are approximate.", "A shell's centre is the mean energy of the middle 80% of its filled states, over all its element's atoms, and its marks are the means around their 10% and 90% points. Its count includes its share of the bonds, so a formally empty shell has one too.", "Energies are from the Fermi level, and states are counted down to −12 eV, or −17 for Ta 5d and V 3d. A shell may have gaps between its marks, so its centre is a mean and needn't be a level. Weight in a distant band can pull a mark far out, and the centre too.", "Densities of states are of both spins, and are converged to about 5%, except beside narrow peaks and in dips. Those at the Fermi level are averaged over about 0.1 eV, so beside a steep edge they take in its tail.", "The rest of the states lies in shells that aren't named, such as most elements' outer s, or in no orbital, as between the atoms. Most metals' empty p shells aren't projected on, so their neighbours' counts and shares take in part of that weight.", "These states are calculated without spin–orbit coupling, which would split Ta 5d."], "structure": {"cell": {"a": 3.13, "c": 6.359}, "sites": [["Ta", "2g", 0, 0, 0.2461], ["V", "1c", 0.5, 0.5, 0], ["Ru", "1d", 0.5, 0.5, 0.5]], "relaxed_in": "r²SCAN", "starting_structure": "a calculated one from the Open Quantum Materials Database"}, "values": {"filled_shells": {"Ta 5d": {"electrons_per_atom": 3.9, "centre_eV": -2.54, "lower_mark_eV": -4.7, "upper_mark_eV": -0.7}, "V 3d": {"electrons_per_atom": 4.0, "centre_eV": -1.46, "lower_mark_eV": -3.5, "upper_mark_eV": -0.4}, "Ru 4d": {"electrons_per_atom": 7.3, "centre_eV": -3.26, "lower_mark_eV": -4.9, "upper_mark_eV": -1.4}}, "states_at_the_fermi_level_per_eV_per_atom": 0.43, "mean_states_per_eV_per_atom_in_ranges_from_the_fermi_level": {"−1.5 to 0 eV": 1.0, "−0.3 to 0 eV": 0.53, "0 to 0.3 eV": 0.5, "0 to 1.5 eV": 0.74}, "shares_at_the_fermi_level_percent": {"V 3d": 42, "Ta 5d": 28, "Ru 4d": 15, "the rest": 14}, "states_at_the_fermi_level_per_eV_per_atom_of_its_element": {"Ta 5d": 0.24, "V 3d": 0.73, "Ru 4d": 0.26}}, "ground_state": {"method": "r²SCAN", "program": "our DFT code", "energy_above_hull_meV_per_atom": 0, "magnetic_order": "none"}, "notes_on_the_results": {"notes": ["Within 1.5 eV of the Fermi level the density of states, per eV and atom and averaged over about 0.1 eV, is highest (1.37) at −0.80 eV. Within 1.5 eV of the Fermi level it is lowest (0.43) at the Fermi level.", "The remaining notes are on the crystal's structure and ground state.", "An estimate puts this formula's other structure higher. It rests on a stored DFT result in our DFT code's r²SCAN+rVV10, shifted by a fit to the scale of our DFT code's r²SCAN. Only the shift depends on a structure that a learned potential relaxed."]}, "run_times": {"this_property": ["Our DFT code, r²SCAN single point with density of states (4 atoms, 726 k-points, 4,851-point k-mesh for the density of states): 18 s on 4 vCPUs (AMD EPYC)."]}}